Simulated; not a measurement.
{"formula": "Cs2Li14Pb3O14", "space_group": "Immm", "property": "lattice thermal conductivity", "of": {"temperature_K": 300}, "method": {"name": "the phonons' Boltzmann equation with three-phonon, four-phonon and isotope scattering, and wave-like tunnelling between branches, on forces from r²SCAN", "program": "The DFT code, phono3py 4.13 and FourPhonon 1.3, with our own scripts for the force constants", "known_error": "Our test against measurement left out runs that failed such a check."}, "notes": ["The crystal is taken as perfectly ordered, and any mixing of its elements on one kind of site, as in a solid solution, would usually lower the conductivity, and greatly if their masses differ widely.", "Wavevectors q are in the reciprocal axes of the conventional cell.", "The vibrations are calculated without spin–orbit coupling, which can shift them with such heavy atoms.", "The remaining notes are on the crystal's structure and ground state.", "The gap in r²SCAN is typically 20 to 30% too narrow, by our tests."], "caution": "Some of these results are doubtful; see the notes after them.", "values": {"conductivity_W_per_m_K": null}, "structure": {"cell": {"a": 7.323, "b": 7.994, "c": 12.95}, "sites": [["Cs", "4e", 0.2665, 0, 0], ["Li", "4g", 0, 0.3432, 0], ["Li", "8l", 0, 0.3543, 0.2683], ["Li", "16o", 0.2273, 0.3451, 0.1352], ["Pb", "2c", 0.5, 0.5, 0], ["Pb", "4i", 0, 0, 0.2298], ["O", "4f", 0.2056, 0.5, 0], ["O", "8l", 0, 0.1847, 0.3722], ["O", "8l", 0, 0.2208, 0.1318], ["O", "8m", 0.2908, 0, 0.2506]], "relaxed_in": "r²SCAN", "starting_structure": "a calculated one from the Materials Cloud three-dimensional crystals database, as copied in the data set Massive Atomic Diversity"}, "ground_state": {"method": "r²SCAN", "program": "dft", "energy_above_hull_meV_per_atom": 0, "magnetic_order": "none"}, "notes_on_the_results": {"notes": ["The conductivity isn't settled, since the mesh of phonons is too coarse for it.", "The solution itself came to 2.91 W/(m K), as a mean over directions. That and the figures below may be far off, and count as no values. The force constants were fitted to the forces in 44 randomly displaced supercells, with Born charges found by perturbation theory with r²SCAN.", "By direction, the solution came to 2.97 W/(m K) along a, 2.90 along b and 2.87 along c. These values by direction aren't settled, since the mesh of phonons is too coarse for them.", "The heat capacity is 2.77 MJ/(m³ K). In displacements as large as classical thermal motion's, the cubic forces are 20% of the harmonic ones. The strongest bonds set that figure, which says little of a loosely held atom. Over all the modes, most of which carry little heat, the phonons' widths are on average 4.1% of their frequencies. Four-phonon collisions make 9% of the scattering of those that carry the heat.", "Half of the heat is carried by phonons below 38 cm⁻¹, and nine tenths below 114, in a spectrum that reaches 690. Half is carried by free paths of over 63 nm, in modes that hold 0.23% of the heat capacity. Half is carried by phonons that are faster than 2.6 km/s, and half by those that live longer than 18 ps. These medians follow whichever modes still carry the heat, so more scattering can raise them.", "By frequency, in steps of 50 cm⁻¹ from zero, the shares of the heat are 70, 19, 3, 2, 1 and 2%, with 4% above 300. By branch, counted from the lowest at each wavevector, the first 6 carry 24, 35, 17, 4, 1 and 1%, and the other 93 together 18%.", "These are the 8 modes with the largest shares of the heat on this mesh of 150 wavevectors, each with its number of equivalent wavevectors, its frequency, speed and lifetime, and their joint share: branch 2 at q = (0, 0, 1/3), ×2, 28 cm⁻¹, 3.0 km/s, 96 ps, 9.8%; branch 3 at q = (0, 1/5, 0), ×2, 39 cm⁻¹, 4.4 km/s, 41 ps, 8.4%; branch 2 at q = (1/5, 0, 0), ×2, 29 cm⁻¹, 2.9 km/s, 66 ps, 6.8%; branch 1 at q = (1/5, 1/5, 0), ×4, 35 cm⁻¹, 2.6 km/s, 33 ps, 4.5%; branch 1 at q = (0, 1/5, 1/3), ×4, 35 cm⁻¹, 2.4 km/s, 38 ps, 4.4%; branch 1 at q = (0, 1/5, 0), ×2, 23 cm⁻¹, 2.6 km/s, 53 ps, 3.9%; branch 2 at q = (0, 1/5, 1/3), ×4, 35 cm⁻¹, 2.7 km/s, 27 ps, 3.7%; branch 3 at q = (1/5, 0, 0), ×2, 49 cm⁻¹, 4.5 km/s, 15 ps, 3.7%. The modes nearest Γ also stand for the longer waves that the mesh misses, so their shares, and those of the lowest frequencies, depend on the mesh.", "It would be 9% higher without four-phonon scattering, the same with one isotope of each element, and the same by relaxation times, which treat every collision as resisting the flow. Tunnelling between modes gives 19% of it, or 0.55 W/(m K), which is left out of the shares of the heat above. Our own correction for the longest sound waves, which phono3py's mesh samples poorly, gives 21% of the conductivity. In grains of 100 nm, whose walls scatter every phonon, it is 1.93 W/(m K), or 66% as much. That includes 0.55 W/(m K) of tunnelling, which was calculated again with the walls' scattering added to the modes' widths. Of the heat in those grains, tunnelling aside, half is carried below 49 cm⁻¹ and nine tenths below 250, and the lowest three branches carry 61%. Tunnelling isn't calculated again for the mean values without four-phonon scattering and with one isotope of each element, but is held at 0.55 W/(m K).", "By the fitted force constants, the lowest optical mode at Γ is 50 cm⁻¹, moving the atoms mostly along b, with 97% of its kinetic energy on Cs; and the lowest mode of the waves that double the cell, at q = (1/2, 0, 1/2), is 45 cm⁻¹, moving the atoms mostly along b, with 85% of its kinetic energy on Cs. A mode can be low because its atoms are heavy, so these shares needn't show which atom is held most loosely.", "At 300 K its phonons are strongly damped. Heat then also shifts their frequencies, which is left out, and can change the value by a third or more.", "A separate calculation of its harmonic spectrum, by frozen waves, found no imaginary mode at its own wavevectors."]}, "run_times": {"this_property": ["Drawing of randomly displaced supercells: 3 s on 4 vCPUs (AMD EPYC).", "r²SCAN single point, 48 runs: from 8 s (99 atoms, 4 k-points) to 29 s (165 atoms, 4 k-points) on 16 vCPUs, summing to 12 min.", "r²SCAN DFPT permittivity and Born charges with their ground state (33 atoms, 48 k-points, further k-points of its own for the field's response): 21 s on 16 vCPUs (AMD EPYC).", "phono3py and FourPhonon, phonon Boltzmann transport with three-phonon scattering and randomly sampled four-phonon processes, after a fit of force constants to given forces (33 atoms, 150 three-phonon q-points): 6.9 min on 16 vCPUs (AMD EPYC).", "Together these used 5.3 vCPU-hours."]}}